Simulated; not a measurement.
{"formula": "NaBe4SbO7", "space_group": "P6_3mc", "property": "elastic stiffness", "method": {"name": "r²SCAN, from the stresses under strains of about 1% with the atoms relaxed, at 0 K", "program": "dft", "known_error": "In our tests of r²SCAN on semiconductors and insulators without moments, the bulk modulus was typically 6% from the measured one (167 crystals), and the shear modulus 4%, mostly too high (57)."}, "notes": ["The constants are the independent ones, in Voigt's notation, with x along a and y in the plane of a and b.", "The first three moduli are a polycrystal's, as Hill's means of Reuss's and Voigt's bounds, and they give the sound speeds and the Debye temperature. The hydrostatic bulk modulus is a single crystal's, in the limit of zero pressure. The minimum conductivity is Cahill's estimate of what vibrations alone would carry in the same solid fully disordered, at high temperature, and isn't the crystal's.", "An elastically stable crystal can still have unstable vibrations.", "The values leave out spin–orbit coupling.", "The remaining notes are on the crystal's structure and ground state.", "The gap in r²SCAN is typically 20 to 30% too narrow, by our tests."], "structure": {"cell": {"a": 5.434, "c": 8.86}, "sites": [["Na", "2b", "1/3", "2/3", 0], ["Be", "2a", 0, 0, 0.0646], ["Be", "6c", 0.1657, 0.8343, 0.3125], ["Sb", "2b", "1/3", "2/3", 0.6254], ["O", "2a", 0, 0, 0.2504], ["O", "6c", 0.1614, 0.8386, 0.4972], ["O", "6c", 0.4954, 0.5046, 0.2544]], "relaxed_in": "r²SCAN", "starting_structure": "a measured one from the Crystallography Open Database"}, "values": {"bulk_modulus_GPa": 199, "shear_modulus_GPa": 127, "young_modulus_GPa": 313, "poisson_ratio": 0.24, "elastically_stable": true, "elastic_constants_GPa": {"C11": 377, "C12": 117, "C13": 102, "C33": 392, "C44": 115}, "density_g_per_cm3": 4.29, "hydrostatic_bulk_modulus_GPa": 199, "bulk_modulus_bounds_GPa": [199, 199], "shear_modulus_bounds_GPa": [126, 127], "universal_anisotropy_index": 0.04, "bulk_over_shear_modulus": 1.57, "young_moduli_along_x_y_z_GPa": [328, 328, 350], "linear_compressibilities_along_x_y_z_per_TPa": [1.68, 1.68, 1.68], "longitudinal_sound_speed_km_per_s": 9.25, "transverse_sound_speed_km_per_s": 5.43, "mean_sound_speed_km_per_s": 6.02, "debye_temperature_K": 871, "minimum_lattice_thermal_conductivity_W_per_m_K": 2.6}, "measured": ["Measured: density 4.285 g/cm³ (swedenborgite).", "Measured: density 4.285 g/cm³ (swedenborgite, natural crystal, minor Ca, Mg, P).", "Measured: density 4.29 g/cm³ (swedenborgite)."], "ground_state": {"method": "r²SCAN", "program": "dft", "energy_above_hull_meV_per_atom": 0, "magnetic_order": "none"}, "run_times": {"this_property": ["r²SCAN relaxation in a fixed cell for the elastic constants, 5 runs (26 atoms, 108 k-points): from 9 s (2 steps) to 30 s (5 steps) on 16 vCPUs (AMD EPYC), summing to 1.7 min."]}}